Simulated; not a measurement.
{"material": "amorphous SiO₂/largely crystalline HfO₂ with an oxide layer of 50% Ce and 50% Cs, at 3.6×10¹⁴ cations/cm²", "family": "thinner and thicker dipole layers between amorphous silica and largely crystalline hafnia", "design": {"dopant": "Ce", "codopant": "Cs", "share": 50, "cations": 4}, "added_cations_1e14_per_cm2": {"Ce": 1.81, "Cs": 1.81}, "method": "Learned potentials made this structure. NEP89 quenched the two films, and PET-MAD relaxed them, and then, with every mass set to 25 u, melted the middle of the stack at 5000 K, held it at 3200 K for 4.5 ps, cooled it to 1400 K in 9 ps and then to 100 K, and relaxed it. r²SCAN at 500 eV (PAW, Γ point, dipole correction) then relaxed it for up to 12 steps, towards 0.12 eV/Å. Atoms tagged 0 stayed where the potentials put them, and those tagged 2 moved as one body. The undoped stacks' and crystalline oxides' values were calculated beforehand in the DFT code, with the same PAW files. A threshold shift is the vacuum step of a blank, which is the same stack with a layer of HfO₂, less this stack's. The blank's layer has as many cations as this one. What HSE06 adds to the blank is taken from a blank with eight. No cell was tested for whether bonds still join the silica to the hafnia.", "check_against_measurements": "At this dose the method failed its check. With La, Al and Y, mean shifts from the blank were 0.165 V off, where predicting no shift gives 0.166, though the three came out in the measured order. From the stack with no layer, which wasn't the check's zero, they were 0.05 V off. The measured values were interpolated or scaled from other doses, and the other elements and quantities are unchecked at this one. No measured shift was compared for Ce. No measured shift was compared for Cs.", "limits": "There is no silicon channel, gate metal or fixed charge, and the layer was put at the interface by hand. The potentials have no explicit long-range electrostatics. PET-MAD's energies favour large dipoles more than r²SCAN's do, so it probably exaggerates differences between layers. The slab's free faces can set its gap. The melt's height is fixed by an assumed volume for each oxide, which the added thickness mostly repeats.", "note": "This is one small glass. Its step scatters from glass to glass by 0.6 to 1.2 V, depending on the layer, so only the mean of many is a prediction. A state's shares are as the DFT code divides it among the atoms, and another division would give other shares.", "zero_of_the_shifts": "The blank only adds HfO₂ to HfO₂, which should shift nothing, yet its vacuum step lies 0.21 ± 0.05 V from that of the stack with no layer, for an unknown cause. So the zero of these shifts is unsure by about that much, and those from the blank were mostly more negative than the measured ones.", "threshold_shift_of_all_cells_V": {"mean": -0.886, "standard_error": 0.075, "cells": 119, "mean_from_the_stack_with_no_layer": -0.658}, "r2SCAN": {"vacuum_step_hafnia_less_silica_eV": -0.098, "slab_gap_eV": 1.57, "highest_filled_state_shares": {"O": 0.95, "Si": 0.0, "Hf": 0.05, "Cs": 0.0, "Ce": 0.0}, "lowest_empty_state_shares": {"O": 0.04, "Si": 0.0, "Hf": 0.0, "Cs": 0.0, "Ce": 0.96}, "threshold_shift_V": -1.784, "largest_force_left_eV_per_angstrom": 0.111, "dopants": {"Ce": {"effective_coordination_number": 4.22, "oxygen_bond_angstrom": 2.169, "share_of_its_oxygens_on_Si": 0.25, "share_of_its_oxygens_on_Hf": 0.75}, "Cs": {"effective_coordination_number": 8.3, "oxygen_bond_angstrom": 3.254, "share_of_its_oxygens_on_Si": 0.53, "share_of_its_oxygens_on_Hf": 0.53}}, "Si_O_Si_bridges": 46, "oxygens_on_one_Si": 4, "O_O_bonds": 0}, "structure_from_the_learned_potentials": {"cell_angstrom": [10.5, 10.5, 28.0], "elements": "O O Si O O O O Si O O O Si O O O Si O Si Si O O O O O O O Si O Si Si O O O Si O O Si O Si O Si O O O O Si O O Si O Si O O O O Si O O Si O O Si Si O O Si Si O Si Si O O O Hf O Hf O Hf Hf Hf Hf Hf O O O O O Hf O O O O O O O Hf O Hf O Hf O Hf O O Hf O Hf O Hf O O O Hf O O O O Hf O O O O O Hf O Hf Hf O O O Hf O Hf O O O O Hf O Hf O O O O O Cs O Ce O Ce O Cs O", "tags": "011101100111100111110100110110010101000001100110000011000111101100001101111222121222221211121211222122211122121111222122121211211211111122222121111111111", "positions_angstrom": [[8.967, 6.445, 8.199], [7.627, 1.427, 12.85], [4.404, 4.106, 13.594], [4.911, 6.552, 9.968], [9.405, 0.626, 8.086], [4.412, 5.507, 12.675], [9.454, 4.959, 10.417], [9.169, 3.607, 6.33], [5.308, 5.463, 5.372], [7.663, 2.439, 15.214], [7.094, 5.258, 11.299], [7.422, 6.836, 11.668], [3.385, 7.709, 11.735], [7.286, 8.563, 7.963], [1.901, 3.538, 7.612], [0.666, 0.35, 12.054], [8.55, 6.943, 12.79], [2.047, 4.362, 8.998], [9.494, 10.384, 9.52], [2.785, 9.454, 9.692], [4.008, 9.13, 7.452], [3.65, 4.641, 9.079], [6.119, 5.39, 7.804], [0.86, 5.498, 8.873], [4.541, 10.075, 11.446], [6.006, 1.706, 10.92], [3.455, 10.267, 8.448], [8.26, 2.779, 10.654], [3.14, 9.24, 11.256], [6.698, 5.622, 6.252], [3.082, 10.198, 5.29], [0.21, 0.312, 10.487], [2.336, 0.606, 7.624], [7.558, 1.441, 11.217], [7.866, 4.524, 5.905], [8.458, 3.9, 12.979], [9.377, 0.523, 6.459], [7.292, 7.122, 5.897], [1.704, 3.716, 6.01], [3.676, 7.601, 5.157], [1.979, 0.696, 6.029], [1.964, 9.837, 12.194], [5.999, 7.445, 12.176], [3.804, 6.419, 7.336], [4.608, 0.813, 8.97], [2.314, 2.747, 11.612], [3.337, 1.752, 10.906], [8.884, 2.026, 6.006], [8.414, 7.812, 8.874], [9.402, 3.874, 7.916], [4.685, 5.792, 8.528], [0.396, 0.261, 5.881], [1.703, 3.664, 10.432], [5.833, 3.327, 13.379], [2.661, 4.949, 5.447], [9.754, 5.168, 8.82], [0.123, 4.007, 5.648], [3.129, 3.415, 12.816], [7.373, 2.847, 13.697], [7.337, 5.12, 15.549], [7.764, 7.573, 10.3], [7.172, 8.71, 6.329], [8.35, 4.23, 11.357], [1.152, 1.884, 12.322], [8.358, 9.813, 5.96], [4.127, 9.036, 5.836], [3.829, 6.07, 5.754], [2.122, 2.226, 5.453], [4.678, 6.707, 11.598], [4.669, 0.96, 10.576], [5.762, 9.239, 5.663], [9.652, 8.818, 9.141], [9.165, 4.125, 17.267], [7.157, 3.448, 16.998], [7.442, 7.069, 18.716], [3.839, 9.508, 21.309], [0.338, 5.627, 22.789], [2.086, 1.672, 22.412], [3.794, 8.488, 17.726], [7.335, 4.264, 21.319], [5.631, 5.952, 18.733], [2.088, 6.924, 22.417], [9.077, 5.675, 20.837], [7.339, 8.072, 22.843], [9.075, 0.424, 20.826], [0.337, 8.07, 22.839], [3.813, 9.819, 19.234], [0.337, 4.261, 21.314], [7.25, 9.89, 19.163], [0.056, 8.843, 15.432], [7.582, 8.686, 15.462], [5.59, 8.394, 21.028], [5.443, 7.382, 17.175], [2.086, 5.674, 20.833], [0.319, 7.007, 18.965], [0.418, 8.437, 17.474], [7.335, 2.819, 22.841], [7.337, 9.51, 21.309], [9.084, 3.148, 21.025], [9.117, 5.738, 18.645], [9.086, 8.394, 21.025], [0.336, 9.509, 21.31], [7.332, 0.377, 22.783], [0.352, 4.488, 19.182], [7.086, 8.652, 17.471], [0.382, 1.824, 19.063], [9.083, 1.674, 22.411], [5.585, 3.148, 21.027], [2.154, 0.684, 18.687], [5.588, 5.676, 20.835], [5.508, 4.621, 17.284], [5.433, 9.901, 17.236], [0.436, 3.124, 17.546], [3.967, 4.075, 15.126], [3.838, 0.374, 22.782], [2.089, 3.145, 21.022], [0.337, 2.818, 22.834], [9.169, 0.63, 18.678], [5.584, 0.425, 20.823], [3.838, 8.069, 22.839], [7.33, 4.564, 19.106], [2.087, 8.395, 21.025], [3.82, 7.052, 19.12], [5.589, 6.923, 22.422], [3.863, 1.861, 18.893], [3.798, 3.391, 17.33], [5.585, 1.67, 22.412], [5.447, 2.153, 16.967], [3.763, 4.523, 19.114], [0.329, 0.377, 22.782], [5.637, 0.863, 18.633], [2.159, 2.038, 17.057], [2.063, 5.88, 18.728], [9.021, 9.551, 17.408], [2.183, 9.766, 17.218], [9.853, 1.406, 16.763], [7.334, 5.628, 22.799], [9.086, 6.925, 22.421], [3.834, 2.817, 22.841], [3.837, 4.261, 21.316], [2.084, 0.422, 20.829], [1.955, 4.546, 17.174], [3.837, 5.627, 22.791], [2.174, 7.283, 17.168], [9.46, 6.856, 16.888], [1.969, 6.416, 14.422], [7.519, 1.84, 18.388], [9.254, 10.4, 15.178], [10.082, 0.002, 13.161], [8.389, 6.654, 14.971], [8.144, 0.173, 10.417], [3.897, 0.625, 14.746], [0.394, 9.77, 19.124]]}, "structure_after_r2SCAN": {"cell_angstrom": [10.5, 10.5, 28.0], "elements": "O O Si O O O O Si O O O Si O O O Si O Si Si O O O O O O O Si O Si Si O O O Si O O Si O Si O Si O O O O Si O O Si O Si O O O O Si O O Si O O Si Si O O Si Si O Si Si O O O Hf O Hf O Hf Hf Hf Hf Hf O O O O O Hf O O O O O O O Hf O Hf O Hf O Hf O O Hf O Hf O Hf O O O Hf O O O O Hf O O O O O Hf O Hf Hf O O O Hf O Hf O O O O Hf O Hf O O O O O Cs O Ce O Ce O Cs O", "tags": "011101100111100111110100110110010101000001100110000011000111101100001101111222121222221211121211222122211122121111222122121211211211111122222121111111111", "positions_angstrom": [[8.967, 6.445, 8.199], [7.597, 1.578, 12.876], [4.38, 4.281, 13.485], [4.893, 6.654, 9.896], [9.405, 0.626, 8.086], [4.336, 5.571, 12.479], [9.455, 4.995, 10.408], [9.169, 3.607, 6.33], [5.308, 5.463, 5.372], [7.712, 2.736, 15.172], [7.061, 5.308, 11.235], [7.394, 6.877, 11.634], [3.35, 7.783, 11.698], [7.286, 8.563, 7.963], [1.901, 3.538, 7.612], [0.618, 0.419, 11.954], [8.557, 7.024, 12.706], [2.046, 4.37, 8.996], [9.488, 10.41, 9.523], [2.756, 9.469, 9.673], [4.008, 9.13, 7.452], [3.652, 4.652, 9.094], [6.119, 5.39, 7.804], [0.86, 5.498, 8.873], [4.475, 10.134, 11.46], [5.989, 1.712, 10.949], [3.455, 10.267, 8.448], [8.198, 2.834, 10.606], [3.079, 9.306, 11.245], [6.698, 5.622, 6.252], [3.082, 10.198, 5.29], [0.265, 0.413, 10.362], [2.336, 0.606, 7.624], [7.553, 1.495, 11.237], [7.866, 4.524, 5.905], [8.48, 3.995, 12.898], [9.377, 0.523, 6.459], [7.292, 7.122, 5.897], [1.704, 3.716, 6.01], [3.676, 7.601, 5.157], [1.979, 0.696, 6.029], [1.878, 9.871, 12.159], [5.978, 7.498, 12.151], [3.804, 6.419, 7.336], [4.608, 0.813, 8.97], [2.316, 2.786, 11.596], [3.318, 1.811, 10.84], [8.884, 2.026, 6.006], [8.414, 7.812, 8.874], [9.402, 3.874, 7.916], [4.685, 5.792, 8.528], [0.396, 0.261, 5.881], [1.682, 3.706, 10.436], [5.814, 3.498, 13.338], [2.661, 4.949, 5.447], [9.754, 5.168, 8.82], [0.123, 4.007, 5.648], [3.148, 3.44, 12.792], [7.354, 3.046, 13.658], [7.316, 5.463, 15.231], [7.696, 7.603, 10.259], [7.172, 8.71, 6.329], [8.317, 4.285, 11.301], [1.164, 1.917, 12.317], [8.358, 9.813, 5.96], [4.127, 9.036, 5.836], [3.829, 6.07, 5.754], [2.122, 2.226, 5.453], [4.651, 6.816, 11.513], [4.651, 0.996, 10.572], [5.762, 9.239, 5.663], [9.636, 8.831, 9.179], [9.214, 4.754, 17.02], [7.188, 4.03, 16.849], [7.522, 7.668, 18.394], [3.896, 10.179, 21.071], [0.395, 6.298, 22.55], [2.143, 2.342, 22.174], [3.852, 9.105, 17.504], [7.392, 4.935, 21.081], [5.666, 6.566, 18.488], [2.144, 7.594, 22.179], [9.134, 6.345, 20.599], [7.396, 8.742, 22.605], [9.132, 1.094, 20.587], [0.394, 8.74, 22.601], [3.892, 10.47, 18.993], [0.394, 4.932, 21.076], [7.293, 10.505, 18.933], [0.205, 9.592, 15.247], [7.639, 9.259, 15.249], [5.647, 9.064, 20.79], [5.5, 7.992, 16.93], [2.143, 6.344, 20.595], [0.362, 7.656, 18.712], [0.498, 9.092, 17.233], [7.392, 3.49, 22.603], [7.394, 10.181, 21.071], [9.14, 3.818, 20.787], [9.198, 6.366, 18.403], [9.143, 9.064, 20.787], [0.393, 10.18, 21.072], [7.388, 1.048, 22.545], [0.406, 5.137, 18.942], [7.123, 9.295, 17.258], [0.419, 2.474, 18.863], [9.14, 2.344, 22.173], [5.642, 3.818, 20.789], [2.193, 1.319, 18.473], [5.645, 6.346, 20.597], [5.538, 5.237, 17.048], [5.48, 10.521, 16.997], [0.476, 3.74, 17.333], [3.932, 4.455, 14.991], [3.895, 1.045, 22.544], [2.146, 3.815, 20.784], [0.394, 3.488, 22.596], [9.227, 1.258, 18.455], [5.641, 1.095, 20.585], [3.894, 8.739, 22.601], [7.377, 5.188, 18.848], [2.144, 9.065, 20.787], [3.873, 7.697, 18.889], [5.646, 7.594, 22.183], [3.895, 2.498, 18.687], [3.835, 3.979, 17.137], [5.642, 2.34, 22.174], [5.492, 2.758, 16.789], [3.821, 5.183, 18.882], [0.386, 1.047, 22.544], [5.663, 1.469, 18.428], [2.186, 2.641, 16.846], [2.114, 6.517, 18.489], [9.057, 10.158, 17.181], [2.251, 10.386, 17.018], [9.924, 2.009, 16.566], [7.391, 6.298, 22.561], [9.143, 7.595, 22.183], [3.891, 3.487, 22.603], [3.894, 4.931, 21.078], [2.141, 1.092, 20.591], [1.996, 5.163, 16.952], [3.894, 6.297, 22.553], [2.235, 7.901, 16.916], [9.576, 7.433, 16.583], [1.738, 6.656, 14.283], [7.564, 2.445, 18.22], [9.248, 10.995, 14.984], [9.888, 0.118, 12.885], [8.261, 7.151, 14.884], [8.162, 0.23, 10.443], [3.783, 0.992, 14.618], [0.449, 10.421, 18.879]]}, "run_times": ["melt and quench of 2 cells with the learned potential PET-MAD, 64 runs (153 atoms): 3,071 to 5,132 s each on 4 vCPUs (AMD EPYC, Intel Xeon).", "r²SCAN relaxation, 125 runs (153 atoms): 310 to 4,930 s each on 16 vCPUs (AMD EPYC, Intel Xeon).", "HSE06 single point, 4 runs (153 atoms): 398 to 984 s each on 16 vCPUs (AMD EPYC, Intel Xeon).", "r²SCAN relaxation, with no result as it passed its time limit: 21,604 s on 16 vCPUs (AMD EPYC)."]}